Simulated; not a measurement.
{"formula": "Ti2VB2", "space_group": "P4/mbm", "property": "Bader charges", "method": {"name": "r²SCAN, with Bader's analysis of the density", "program": "our DFT code", "known_error": "In our tests on over 100 crystals, our DFT code's and VASP's mean charges of an element differed by 0.01 e in the median, and by about 0.3 e at most, in perchlorates, where our DFT code's match a calculation with all the electrons."}, "notes": ["A Bader charge is not an oxidation state: in a salt it's usually smaller, and in an alloy it also counts how the atoms share the space.", "Our own script averages the atoms' charges, and gives any maximum of the density on a bond between two like atoms of a non-metal or metalloid to those atoms.", "Electrons between the atoms, as in an electride, count as an atom's unless the density has a maximum there.", "The remaining notes are on the crystal's structure and ground state.", "r²SCAN can give a metal moments that are too large, or that the real one lacks, and can choose the wrong order."], "structure": {"cell": {"a": 5.939, "c": 3.192}, "sites": [["Ti", "4g", 0.1799, 0.6799, 0], ["V", "2b", 0, 0, 0.5], ["B", "4h", 0.3936, 0.8936, 0.5]], "relaxed_in": "r²SCAN", "starting_structure": "a calculated one from the Alexandria database"}, "values": {"mean_charges_e": {"Ti": 1.36, "V": 0.39, "B": -1.55}, "mean_basin_volumes_Å3": {"Ti": 9.4, "V": 12.7, "B": 12.4}}, "ground_state": {"method": "r²SCAN", "program": "our DFT code", "energy_above_hull_meV_per_atom": 28, "magnetic_order": "antiferromagnetic"}, "run_times": {"this_property": ["Our DFT code, r²SCAN single point with Bader charges (20 atoms, 392 k-points, spin-polarised): 25 s on 16 vCPUs (AMD EPYC)."]}}